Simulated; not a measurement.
{"formula": "ZrTi2Rh", "space_group": "Immm", "property": "plasma frequency and Fermi velocity", "method": {"name": "r²SCAN", "program": "The DFT code and BoltzTraP2 26.3.1", "known_error": "In our tests on 28 metals, its plasma frequencies missed the measured ones by 13% in the median and were mostly too high, most of all in the magnets Fe and FeSn, at 1.7 and 2.6 times the measured."}, "notes": ["BoltzTraP2 interpolated the bands from 264 irreducible k-points. The sums over the Fermi surface are at 300 K, without spin–orbit coupling. The plasma frequency is Drude's, unscreened. All electrons are taken to have one mean free path λ, which isn't calculated. Correlations that make electrons heavier are left out.", "These are the figures of the magnetic order that is given, and can change much with that order.", "The remaining notes are on the crystal's structure and ground state.", "r²SCAN can give a metal moments that are too large, or that the real one lacks, and can choose the wrong order."], "caution": "The crystal's structure or ground state is in some doubt; see the notes after the results.", "values": {"plasma_frequency_eV": 3.73, "rms_fermi_velocity_1e5_m_per_s": 3.39, "resistivity_times_mean_free_path_1e-16_ohm_m2": 12.9, "lowest_plasma_frequency_eV": 2.5, "highest_plasma_frequency_eV": 4.72, "resistivity_times_mean_free_path_along_best_axis_1e-16_ohm_m2": 8.36, "resistivity_times_mean_free_path_along_worst_axis_1e-16_ohm_m2": 27.3}, "structure": {"cell": {"a": 3.265, "b": 4.453, "c": 9.527}, "sites": [["Zr", "2a", 0, 0, 0], ["Ti", "4j", 0.5, 0, 0.2664], ["Rh", "2c", 0.5, 0.5, 0]], "relaxed_in": "r²SCAN", "starting_structure": "a calculated one from the Alexandria database"}, "ground_state": {"method": "r²SCAN", "program": "dft", "energy_above_hull_meV_per_atom": 83, "magnetic_order": "antiferromagnetic", "kind_of_order_is_decided_in_this_method": false}, "notes_on_the_results": {"notes": ["The plasma frequency is 4.72 eV along a, 3.65 along b and 2.50 along c, with a root mean square of 3.73. On their own k-mesh, these sums have 0.80 states per eV and atom at the Fermi level.", "The resistivity times λ is 8.36 × 10⁻¹⁶ Ω m² along a, 13.2 along b and 27.3 along c, with a harmonic mean of 12.9.", "The remaining notes are on the crystal's structure and ground state.", "The magnetic order is undecided, since the lowest states are too close to rank with confidence."]}, "run_times": {"this_property": ["r²SCAN single point with band energies, 3 runs (8 atoms, 1,600 k-points, spin-polarised): from 41 s (bands at 108 k-points) to 51 s (bands at 320 k-points) on 16 vCPUs, summing to 2.2 min.", "BoltzTraP2, band interpolation and Boltzmann transport, 2 runs (8 atoms, 20 bands): 8 s (108 irreducible k-points) and 8 s (264 irreducible k-points) on 4 vCPUs (AMD EPYC).", "Together these used 37 vCPU-minutes."]}}